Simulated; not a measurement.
{"formula": "LiEu(SO4)2", "space_group": "P-4n2", "property": "electric field gradients and quadrupole couplings", "method": {"name": "r²SCAN", "program": "dft", "known_error": "In our tests on 74 crystals, none a known magnet or with a U, 83 quadrupole couplings lay typically 10% from the measured ones, but small ones can be far off, and in four salts with nearly degenerate d orbitals Fe's Mössbauer splittings were mostly 1.6 to 3 times too large."}, "notes": ["The gradients are for atoms at rest. Vzz is the tensor's principal value of largest size. A coupling is the size of eQVzz/h, for the isotope's tabulated quadrupole moment Q (Stone, IAEA, INDC(NDS)-0833, 2021). A site's number counts its element's sites in the structure's order.", "Spin–orbit coupling is left out, which can move the gradients at and beside Eu. In our tests it moved some heavy elements' by next to nothing, and Bi's in Bi₂Se₃ by over half.", "The gradients are those of the magnetic state, whose order, uneven filling of the orbitals or slight distortion can give a site a gradient or an asymmetry that the structure's symmetry forbids. Where it makes a site's atoms differ, the largest is given. An NQR line leaves out the hyperfine field of that order, which would split it.", "The remaining notes are on the crystal's structure and ground state.", "r²SCAN puts Eu's filled 4f levels too high, which narrows the gap of a compound of divalent Eu or closes it, and its volume can be 5% too small. It also binds trivalent Eu too weakly, by about 0.6 eV for each Eu atom beyond its usual error, in our test against measurement.", "Beside the open 4f shell of trivalent Ce, Eu or Yb, the gap in r²SCAN usually opens at the 4f levels, and was 4 to 8 times too narrow in our tests on five oxides.", "r²SCAN can choose the wrong magnetic order, or give one to a crystal that really has none."], "caution": "Some of these results are doubtful; see the notes after them.", "structure": {"cell": {"a": 7.599, "c": 6.142}, "sites": [["Li", "2c", 0, 0.5, 0.25], ["Eu", "2d", 0, 0.5, 0.75], ["S", "4f", 0.2214, 0.2786, 0.25], ["O", "8i", 0.0949, 0.798, 0.678], ["O", "8i", 0.097, 0.3248, 0.0702]], "relaxed_in": "r²SCAN", "starting_structure": "a measured one from the Crystallography Open Database"}, "values": {"sites": {"Li": {"Vzz_1e21_V_per_m2": 0.17, "asymmetry": 0.35, "Vzz_axis": "at right angles to c", "isotope": "7Li", "quadrupole_coupling_size_MHz": 0.164, "highest_NQR_line_MHz": 0.084}, "Eu": {"Vzz_1e21_V_per_m2": null}, "S": {"Vzz_1e21_V_per_m2": 1.96, "asymmetry": 0.33, "isotope": "33S", "quadrupole_coupling_size_MHz": 3.3, "highest_NQR_line_MHz": 1.68}, "O1": {"Vzz_1e21_V_per_m2": 12.1, "asymmetry": 0.19, "isotope": "17O", "quadrupole_coupling_size_MHz": 7.47, "highest_NQR_line_MHz": 2.23}, "O2": {"Vzz_1e21_V_per_m2": 13.9, "asymmetry": 0.06, "isotope": "17O", "quadrupole_coupling_size_MHz": 8.63, "highest_NQR_line_MHz": 2.59}}}, "ground_state": {"method": "r²SCAN", "program": "dft", "energy_above_hull_meV_per_atom": 128, "magnetic_order": "ferromagnetic", "kind_of_order_is_decided_in_this_method": false}, "notes_on_the_results": {"notes": ["In 10²¹ V/m², Vzz comes out as −8.59 (asymmetry 0.99) at Eu. That isn't given as a value, since the f shell isn't half full, and this calculation can't be relied on for which of its orbitals are filled.", "Where the asymmetry is near 1, Vzz's sign and axis say little.", "The remaining notes are on the crystal's structure and ground state.", "Its volume ends 9% larger than in the measured structure from which it began, which is beyond the usual error.", "The crystal's relaxation began in space group Pnn2 with 24 atoms in the primitive cell, and ended within 0.03 Å of the higher symmetry of space group P-4n2.", "Its Eu has a moment of about 6 μB, which marks it as trivalent, or nearly so. The real trivalent ion has no moment in its ground state, since its orbital moment, which is left out here, cancels its spin. r²SCAN also puts its one empty majority-spin 4f level at or just above the Fermi level, which closes any real gap or makes it far too narrow.", "The magnetic order is undecided, since the lowest states are too close to rank with confidence.", "The gap depends on the order: in r²SCAN and on the same k-points, another state, with opposed spins and no net moment, has a gap that is 0.06 eV wider."]}, "run_times": {"this_property": ["r²SCAN single point with electric field gradients (24 atoms, 108 k-points, spin-polarised): 71 s on 16 vCPUs (AMD EPYC)."]}}